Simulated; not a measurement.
{"formula": "Ni3(PO4)2", "space_group": "Cmce", "property": "orbital make-up of the electronic states", "method": {"name": "r²SCAN+U (U = 2.4 eV on Ni), with Löwdin's projections of the states", "program": "our DFT code", "known_error": "In our tests on eleven compounds of Cr to Ni, VASP's U, which acts on other orbitals than our DFT code's, gave the d states 1 to 9 points more of the valence edge, in one made the lowest empty state another band's, and moved the d states' centre up by up to 0.4 eV and the anion's p down by up to 0.6 in the five where those were compared, while another choice of orbitals often changes a share by 10 to 60% of itself."}, "notes": ["Our DFT code projects the states on free atoms' orbitals, made orthogonal by Löwdin's method, and our own script averages over energy, so counts and shares are approximate.", "A shell's centre is the mean energy of the middle 80% of its filled states, over all its element's atoms, and its marks are the means around their 10% and 90% points. Its count includes its share of the bonds, so a formally empty shell has one too.", "What a shell has below the lowest energy that is counted, as in the 2s bands of N, O and F, is left out, so its count can be short.", "Energies are from the valence-band top, and states are counted down to −12 eV. A shell may have gaps between its marks, so its centre is a mean and needn't be a level. Weight in a distant band can pull a mark far out, and the centre too.", "The U lowers the filled states of the shell that it acts on and raises the empty ones, so these figures depend on its size.", "The shares of the highest filled and the lowest empty state are means over any states that are degenerate with them. Those within 0.3 eV can differ, since a flatter band nearby can outweigh that state.", "The rest of the states lies in shells that aren't named, such as most elements' outer s, or in no orbital, as between the atoms. Most metals' empty p shells aren't projected on, so their neighbours' counts and shares take in part of that weight.", "The remaining notes are on the crystal's structure and ground state.", "In our tests on oxides of divalent Mn or Ni, the gap in r²SCAN with a U was mostly too narrow, by up to 1.8 eV.", "r²SCAN+U can choose the wrong magnetic order, or give one to a crystal that really has none."], "caution": "The crystal's structure or ground state is in some doubt; see the notes after the results.", "values": {"filled_shells": {"Ni 3d": {"electrons_per_atom": 8.2, "centre_eV": -2.7, "lower_mark_eV": -5.4, "upper_mark_eV": -1.0}, "P 3p": {"electrons_per_atom": 1.0, "centre_eV": -5.74, "lower_mark_eV": -7.2, "upper_mark_eV": -2.3}, "O 2p": {"electrons_per_atom": 5.1, "centre_eV": -3.47, "lower_mark_eV": -7.2, "upper_mark_eV": -0.7}}, "shares_within_0.3_eV_of_the_valence_band_top_percent": {"O 2p": 76, "Ni 3d": 22, "the rest": 1}, "shares_within_0.3_eV_of_the_conduction_band_bottom_percent": {"Ni 3d": 86, "O 2p": 7, "P 3p": 2, "the rest": 5}, "shares_of_the_highest_filled_state_percent": {"O 2p": 82, "Ni 3d": 16, "the rest": 1}, "shares_of_the_lowest_empty_state_percent": {"Ni 3d": 87, "O 2p": 4, "P 3p": 2, "the rest": 6}, "other_spins_edge_below_the_valence_band_top_eV": 0.09, "other_spins_edge_above_the_conduction_band_bottom_eV": 0.23, "top_and_bottom_have_opposite_spins": true}, "structure": {"cell": {"a": 5.801, "b": 10.952, "c": 7.917}, "sites": [["Ni", "4a", 0, 0, 0], ["Ni", "8e", 0.25, 0.135, 0.25], ["P", "8f", 0, 0.1236, 0.6166], ["O", "8f", 0, 0.0098, 0.7421], ["O", "8f", 0, 0.2407, 0.7241], ["O", "16g", 0.2194, 0.1202, 0.5079]], "relaxed_in": "r²SCAN+U (U = 2.4 eV on Ni)", "starting_structure": "a calculated one from the Alexandria database"}, "ground_state": {"method": "r²SCAN+U", "program": "our DFT code", "energy_above_hull_meV_per_atom": 23, "magnetic_order": "ferrimagnetic", "kind_of_order_is_decided_in_this_method": false}, "notes_on_the_results": {"notes": ["The remaining notes are on the crystal's structure and ground state.", "The crystal lies 23 meV per atom above another structure of this formula, a measured one (COD 9005770) in space group P2_1/c.", "The magnetic order is undecided, since the lowest states are too close to rank with confidence.", "The gap depends on the order: in r²SCAN+U and on the same k-points, another state, with opposed spins and no net moment, has a gap that is 0.07 eV narrower."]}, "run_times": {"this_property": ["Our DFT code, r²SCAN+U single point with density of states (26 atoms, 100 k-points, 847-point k-mesh for the density of states, spin-polarised): 3.4 min on 16 vCPUs (Intel Xeon)."]}}